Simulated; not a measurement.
{"step": "Ta(NH3)Cl5* → Ta(NH2)Cl5* + H*", "face": "ε-TaN(10-11)", "about": "Part of a network of reactions for the thermal atomic layer deposition of TaN on itself. The slab was cut from the crystal at rev-vdW-DF2's lattice (a = 5.210, c = 2.913 Å), and is 9.2 Å thick, with its lowest 58% of atoms held and N outermost. In rev-vdW-DF2 it had the lowest surface energy of 12 endings with the film's own formula, of 4 low-index faces that aren't polar, each in its smallest cell. In rev-vdW-DF2's tests of this slab with Cl, CO and an adatom, a finer k-mesh than the energies' moved an energy of adsorption by up to 0.02 eV (0.7%), a wider cell (where the site was the same) by 0.006 eV (0.3%), and more held layers by 0.03 eV (1.1%), where the percentages are of those energies' mean size. Vibrations are taken on a rigid slab, so by the reduced mass the stretch of a bond to one of its N, other than H's, can be a quarter or more too low. The film is taken to be this form of the crystal, though it may grow in another, or be amorphous.", "method": "Plane-wave PAW DFT in our DFT code. rev-vdW-DF2 made the structures and vibrations, from starts that learned potentials proposed, and r²SCAN+rVV10, optB88-vdW and RPBE are single points on those structures. optB88-vdW is close kin to rev-vdW-DF2, so their agreement shows little, and RPBE has no dispersion, so it binds large fragments too weakly. A star marks what is adsorbed. Each fragment is alone in its cell on a clean face, where a film that grows is crowded and rough. Energies are electronic, with no zero-point energy unless they say so. The slab is Ta48N48, with its lowest 56 atoms held, in a cell of 1.12 nm² by 27.5 Å, with a dipole correction. Its k-mesh is 2×2 shifted for structures and 3×3 shifted for energies, which are extrapolated from a Gaussian smearing of 0.2 eV. Each energy had a search for lower electronic states. rev-vdW-DF2's also tested for a magnet, and the other methods have spin only where it found one. Reactants and products are each at their lowest found, and apart, from runs that aren't among those timed here.", "search": "The learned potential PET-MAD began 36 scans and 80 guesses with the bonds half made, and refined the lowest.", "known_errors": ["Against 9 binding energies of H, O and small molecules on Ru, Rh and Ir, derived from measurements, the mean absolute error was 0.33 eV (29% of the mean size) in rev-vdW-DF2, 0.49 (43%) in r²SCAN+rVV10, 0.33 (29%) in optB88-vdW and 0.29 (25%) in RPBE. In rev-vdW-DF2, all of them were too strong. RPBE's error is mostly that of NH₃ and two alkanes, which it binds too weakly or not at all. In rev-vdW-DF2, 7 differences between them of over 0.2 eV (0.61 on average) were 25% off, and 100% had the right sign. So rev-vdW-DF2 missed our pass mark (0.2 eV and 25%, with differences under 50% off and 85% right in sign). Trends between faces are barely tested. No measured case had a halogen, a precursor or a large ligand, or was on Mo or a compound.", "In all 26 whole reactions that were checked against tabulated enthalpies (of metal halides, carbonyls and RuO₄), all four methods put the way from the gaseous precursor to the film too far uphill, by a mean 1.6 to 1.9 eV a molecule (47% to 57% of the mean size). Their spread doesn't show this error, and how it's shared among the steps is unknown.", "A random 162 steps were searched again on PET-MAD alone, about three times as hard and from another seed. In rev-vdW-DF2 its top was over 0.1 eV lower (about 14% of a typical barrier) in 24, and that much higher in 11. Only 10 of the lower ones were converged saddles that lead to the products, and those were at most 0.5 eV lower.", "As a test of the program alone, VASP made r²SCAN+rVV10 single points on the same structures for 1099 steps of smaller fragments without spin. Its barriers differed from our DFT code's by a mean 0.004 eV (0.6% of their mean size), and by at most 0.03."], "outcome": "Its barrier is unknown, which doesn't show that the step is slow. The search with the potential found no path from these reactants to these products.", "reaction_energy_eV": {"rev-vdW-DF2": 0.39, "r²SCAN+rVV10": 0.38, "optB88-vdW": 0.32, "RPBE": 0.09, "range": "0.30 eV, 102% of their mean size (0.07 eV without RPBE)", "signs": "agree"}, "run_times": ["a search for a fragment's poses with the learned potential PET-MAD (106 atoms): 1,486 s on 16 vCPUs (Intel Xeon).", "a search for a step's saddles with the learned potential PET-MAD (106 atoms): 5,108 s on 16 vCPUs (Intel Xeon)."]}